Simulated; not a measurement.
{"material": "5 layers of H-MoTe₂, stacked as AbA BcB CaC AbA CaC", "series": ["5 layers of H-MoTe₂: the stacking changes"], "method": "Plane-wave PAW DFT in VASP, with static nuclei and a dipole correction, for a free-standing stack. It's relaxed in r²SCAN+rVV10 at 380 eV and 12×12 k-points, and again in each of rev-vdW-DF2, optB86b-vdW and LDA, on that method's own lattice. The lattice is the lone layer's. HSE06-D3(BJ) gives single points on the r²SCAN+rVV10 structures, at 350 eV and 6×6 k-points. Levels are generalised Kohn–Sham ones, on the mesh and the lines of symmetry, or for HSE06 on its mesh and at the main method's edges and valleys. Spin–orbit coupling is left out unless it's named, and starts with spin were tried in r²SCAN+rVV10. Each layer's type of structure is assumed, and it may never have been made in that form. The stacking is chosen, and keeps its threefold symmetry. It needn't be the lowest. The FFT grids are set by hand, so that compared runs share them, and VASP warns wherever one is under its accurate size.", "definitions": "A stacking's letters are its planes' sites from the bottom, with capitals for the anions and a space between layers. Two layers are parallel if the sites run the same way from the first plane of each to its second. The binding energy is against the layers alone on the same lattice, per area of one interface, and a spacing is between the facing planes of atoms. The potential's step is the electrostatic potential in the vacuum above less that below, and so is positive where the dipole points up. An electron's vacuum level is that much higher below than above. The polarisation is the dipole per area, which is ε₀ times the step. The moved electrons are those that cross the middle of a gap as the layers are put together.", "known_errors": ["Against measurements, r²SCAN+rVV10's mean absolute error, as a share of their mean, is 16% for the steps of BN's and four dichalcogenides' parallel stacks of 2 to 6 layers (chiefly Wang et al., arXiv:2108.07659, and Cao et al., arXiv:2407.20303; 14 values, mostly too low; 18% in changes between like cases, with 13 of 16 the right way; mark met); 0.3% for hexagonal layers' lattice constants, against their bulk crystals' (11 values, mostly too high; 2.2% in changes between like cases, with 53 of 53 the right way; mark met); 1.6% for the distances between layers' middles, against their bulk crystals' (13 values, mostly too high; 3.4% in changes between like cases, with 67 of 67 the right way; mark met). The marks are our own, and were set beforehand.", "r²SCAN+rVV10's steps are 10% off measured ones in bilayers and 20% in thicker stacks, for BN and dichalcogenides. It puts MoS₂'s above those of WS₂, MoSe₂ and WSe₂, where the one study of all four puts it lowest.", "The LDA has no long-range dispersion. Its binding energies in an early sample of bilayers differ from r²SCAN+rVV10's by 34% (144 cases, mostly below, and 50% at worst).", "Band edges and gaps weren't checked against measurements. These methods' gaps, HSE06's included, are usually under a free layer's quasiparticle gap."], "layers": [{"layer": "H-MoTe₂", "structure": "trigonal prismatic (H)", "r²SCAN+rVV10": {"own_lattice_constant_A": 3.536, "strain_percent": 0.0, "size_of_its_own_step_V": 0.0}}], "each_layer_against_the_one_below": ["parallel", "parallel", "parallel", "parallel"], "lattice_constant_A": {"r²SCAN+rVV10": 3.536, "LDA": 3.465}, "spacings_from_the_bottom_A": {"r²SCAN+rVV10": [3.564, 3.556, 3.559, 3.566], "LDA": [3.33, 3.339, 3.339, 3.33]}, "potential's_step_mV": {"r²SCAN+rVV10": -107.5, "LDA": -138.7, "HSE06-D3(BJ)": -107.6}, "methods_agree_on_its_sign": "yes", "polarisation_pC_per_m": {"r²SCAN+rVV10": -0.952, "LDA": -1.228, "HSE06-D3(BJ)": -0.953}, "rise_of_the_mean_potential_at_the_atoms_from_each_layer_to_the_next_mV": {"r²SCAN+rVV10": [-45.2, -53.7, -50.6, 41.9], "LDA": [-54.8, -69.6, -63.0, 48.7], "HSE06": [-43.8, -53.7, -51.2, 41.0]}, "electrons_moved_up_across_each_gap_1e12_per_cm2": {"r²SCAN+rVV10": [1.45, 1.59, 1.57, -1.44]}, "gap_eV": {"r²SCAN+rVV10": 0.965, "LDA": 0.716, "HSE06": 1.3}, "valence_and_conduction_edges_against_the_vacuum_above_eV": {"r²SCAN+rVV10": [-4.974, -4.01], "LDA": [-4.97, -4.254], "HSE06": [-5.126, -3.826]}, "their_places": {"r²SCAN+rVV10": ["Γ, with 0%, 6%, 32%, 49% and 12% on the layers from the bottom", "0.60 of the way from Γ to K, with 29%, 40%, 22%, 7% and 2% on the layers from the bottom"], "HSE06": ["Γ, with 0%, 7%, 33%, 47% and 12% on the layers from the bottom", "0.60 of the way from Γ to K, with 27%, 40%, 23%, 8% and 2% on the layers from the bottom"]}, "r²SCAN+rVV10_structure": {"cell_A": [[3.0624, -1.7681, 0.0], [3.0624, 1.7681, 0.0], [0.0, 0.0, 45.0]], "fractional_positions": {"Te": "0.0000 0.0000 0.1419; 0.0000 0.0000 0.2218; 0.3333 0.3333 0.3011; 0.3333 0.3333 0.3810; 0.6667 0.6667 0.4600; 0.6667 0.6667 0.5399; 0.0000 0.0000 0.6190; 0.0000 0.0000 0.6990; 0.6667 0.6667 0.7782; 0.6667 0.6667 0.8581", "Mo": "0.3333 0.3333 0.1818; 0.6667 0.6667 0.3410; 0.0000 0.0000 0.4999; 0.3333 0.3333 0.6590; 0.0000 0.0000 0.8182"}}, "run_times": ["r²SCAN+rVV10 relaxation in VASP, 3 runs (3 atoms): 48 to 163 s each on 8 vCPUs (AMD EPYC, Intel Xeon).", "r²SCAN+rVV10 relaxation in VASP (15 atoms): 2,433 s on 16 vCPUs (AMD EPYC).", "r²SCAN+rVV10 single point and bands in VASP (15 atoms): 301 s on 32 vCPUs (Intel Xeon).", "rev-vdW-DF2 relaxation in VASP, 2 runs (3 atoms): 57 to 74 s each on 8 vCPUs (AMD EPYC).", "rev-vdW-DF2 relaxation in VASP (15 atoms): 451 s on 16 vCPUs (AMD EPYC).", "rev-vdW-DF2 single point and bands in VASP (15 atoms): 292 s on 16 vCPUs (AMD EPYC).", "rev-vdW-DF2 single point and bands with spin–orbit coupling in VASP (15 atoms): 1,577 s on 32 vCPUs (Intel Xeon).", "optB86b-vdW relaxation in VASP, 2 runs (3 atoms): 52 to 81 s each on 8 vCPUs (AMD EPYC).", "optB86b-vdW relaxation in VASP (15 atoms): 929 s on 16 vCPUs (AMD EPYC).", "optB86b-vdW single point and bands in VASP (15 atoms): 297 s on 16 vCPUs (AMD EPYC).", "LDA relaxation in VASP, 2 runs (3 atoms): 38 to 40 s each on 8 vCPUs (AMD EPYC).", "LDA relaxation in VASP (15 atoms): 495 s on 16 vCPUs (AMD EPYC).", "LDA single point and bands in VASP (15 atoms): 248 s on 16 vCPUs (AMD EPYC).", "r²SCAN+rVV10 single points with spin in VASP (15 atoms): 1,686 s on 16 vCPUs (AMD EPYC).", "r²SCAN+rVV10 single points of the layers, together and alone, in VASP (15 atoms): 530 s on 16 vCPUs (AMD EPYC).", "HSE06-D3(BJ) single point in VASP (15 atoms): 2,543 s on 32 vCPUs (AMD EPYC)."]}